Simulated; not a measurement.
{"formula": "Pt3GaO8", "space_group": "R-3m", "property": "phonon spectrum", "method": {"name": "harmonic phonons by finite displacements in r²SCAN+rVV10", "program": "The DFT code for the forces and phonopy 4.13 for the interpolation, with our own scripts for the force constants and sums", "known_error": "In our tests on crystals that r²SCAN makes magnetic metals, the highest optical frequency at Γ, without any longitudinal shift, was typically 4% from the measured one and at worst 19% (12 crystals), but it gave a stable ferromagnet (hcp Co) a large imaginary mode in two programs."}, "notes": ["The force constants are from frozen waves at 4 distinct wavevectors, on a superlattice that is at least 11 Å across. The softest waves were calculated again with more k-points.", "The electrons are smeared by 0.15 eV, which weakens any anomaly that comes from the Fermi surface.", "The sums over the modes are given whether or not the crystal survives to each temperature, and leave out anharmonicity, thermal expansion, the electrons' part and the spins' part.", "The k-points can move a metal's low modes far: in our tests a denser mesh raised one by half in one metal, and made a large imaginary one real in another.", "The spectrum is that of this magnetic state, and weak moments that the real metal lacks could hide an instability.", "An instability that the Fermi surface causes between the calculated wavevectors could be missed, as could a weak one to a uniform strain.", "The Debye temperature is that of a Debye spectrum with the same mean frequency, and can lie far from the usual one, which rests on the sound waves.", "Wavevectors q are in the reciprocal axes of the conventional cell.", "The values leave out spin–orbit coupling.", "The remaining notes are on the crystal's structure and ground state.", "Without a U, r²SCAN+rVV10 can turn an insulating oxide or halide with moments into a metal.", "r²SCAN+rVV10 can give a metal moments that are too large, or that the real one lacks, and can choose the wrong order."], "caution": "Some of these results are doubtful; see the notes after them.", "values": {"has_imaginary_modes": false, "highest_frequency_cm-1": 622, "optical_frequencies_at_gamma_cm-1": [93, 130, 130, 174, 198, 198, 272, 272, 282, 282, 282, 415, 415, 427, 437, 496, 496, 498, 547, 550, 550, 556, 556, 564, 566, 567, 573, 573, 578, 578, 600, 600, 605], "frequencies_at_zone_boundary_cm-1": {"q = (0, 0, 3/2)": [32, 32, 61, 108, 138, 138, 173, 197, 197, 272, 272, 282, 304, 304, 437, 444, 444, 449, 478, 500, 500, 538, 542, 544, 544, 557, 557, 567, 567, 571, 576, 576, 581, 593, 593, 619], "q = (1/2, 0, 1/2)": [65, 67, 90, 97, 118, 125, 166, 193, 205, 208, 225, 259, 326, 367, 405, 448, 451, 476, 479, 497, 504, 516, 524, 530, 538, 546, 551, 559, 562, 575, 580, 591, 598, 603, 603, 616], "q = (0, 1/2, 1)": [70, 71, 99, 102, 128, 128, 164, 192, 203, 206, 227, 261, 334, 350, 420, 442, 458, 469, 482, 508, 516, 521, 534, 534, 536, 553, 556, 556, 559, 568, 580, 583, 588, 593, 602, 614]}, "dispersion_cm-1": {"(ζ, 0, 0)": {"ζ = 0": [0, 0, 0, 93, 130, 130, 174, 198, 198, 272, 272, 282, 282, 282, 415, 415, 427, 437, 496, 496, 498, 547, 550, 550, 556, 556, 564, 566, 567, 573, 573, 578, 578, 600, 600, 605], "ζ = 3/4*": [49, 55, 92, 98, 120, 130, 159, 194, 198, 250, 253, 269, 314, 339, 419, 451, 455, 458, 476, 479, 503, 533, 535, 543, 544, 551, 555, 561, 572, 575, 577, 586, 589, 596, 600, 605], "ζ = 3/2": [70, 71, 99, 102, 128, 128, 164, 192, 203, 206, 227, 261, 334, 350, 420, 442, 458, 469, 482, 508, 516, 521, 534, 534, 536, 553, 556, 556, 559, 568, 580, 583, 588, 593, 602, 614]}, "(ζ, ζ, 0)": {"ζ = 0": [0, 0, 0, 93, 130, 130, 174, 198, 198, 272, 272, 282, 282, 282, 415, 415, 427, 437, 496, 496, 498, 547, 550, 550, 556, 556, 564, 566, 567, 573, 573, 578, 578, 600, 600, 605], "ζ = 1/3*": [71, 74, 79, 115, 133, 135, 152, 184, 203, 205, 238, 239, 320, 390, 395, 451, 455, 477, 488, 496, 511, 517, 522, 524, 545, 549, 555, 563, 567, 574, 576, 576, 592, 594, 599, 622], "ζ = 1/2": [70, 71, 99, 102, 128, 128, 164, 192, 203, 206, 227, 261, 334, 350, 420, 442, 458, 469, 482, 508, 516, 521, 534, 534, 536, 553, 556, 556, 559, 568, 580, 583, 588, 593, 602, 614]}, "(0, 0, ζ)": {"ζ = 0": [0, 0, 0, 93, 130, 130, 174, 198, 198, 272, 272, 282, 282, 282, 415, 415, 427, 437, 496, 496, 498, 547, 550, 550, 556, 556, 564, 566, 567, 573, 573, 578, 578, 600, 600, 605], "ζ = 3/4*": [16, 16, 44, 100, 135, 135, 174, 197, 197, 272, 272, 282, 302, 302, 425, 428, 428, 445, 488, 496, 496, 544, 550, 550, 550, 556, 556, 567, 569, 569, 574, 574, 586, 597, 597, 607], "ζ = 3/2": [32, 32, 61, 108, 138, 138, 173, 197, 197, 272, 272, 282, 304, 304, 437, 444, 444, 449, 478, 500, 500, 538, 542, 544, 544, 557, 557, 567, 567, 571, 576, 576, 581, 593, 593, 619]}}, "density_of_states": {"bin_width_cm-1": 40, "percent_of_modes": [1, 5, 6, 6, 5, 6, 5, 2, 3, 1, 3, 10, 7, 17, 19, 5]}, "mean_frequency_cm-1": 396, "mean_frequency_by_element_cm-1": {"Pt": 196, "Ga": 189, "O": 497}, "debye_temperature_of_the_mean_frequency_K": 760, "widest_gap_cm-1": 0, "zero_point_energy_meV_per_atom": 73.7, "vibrational_free_energy_meV_per_atom": {"50 K": 73, "100 K": 72, "200 K": 64, "298 K": 49, "600 K": -30, "1000 K": -190}, "vibrational_entropy_J_per_K_mol_atoms": {"50 K": 1.6, "100 K": 4.6, "200 K": 11.2, "298 K": 17.5, "600 K": 32.0, "1000 K": 44.1}, "isochoric_heat_capacity_J_per_K_mol_atoms": {"50 K": 2.8, "100 K": 6.3, "200 K": 13.4, "298 K": 18.0, "600 K": 22.8, "1000 K": 24.1}, "isochoric_specific_heat_at_298_K_J_per_g_K": 0.276, "mean_on_site_force_constant_N_per_m": {"Pt": 671, "Ga": 189, "O": 246}, "rms_displacement_along_one_axis_at_298_K_Å": null, "rms_displacement_along_one_axis_at_0_K_Å": {"Pt": 0.027, "Ga": 0.042, "O": 0.051}, "rms_displacement_by_axis_at_298_K_Å": null}, "structure": {"cell": {"a": 6.154, "c": 12.693}, "sites": [["Pt", "9d", 0.5, 0, 0.5], ["Ga", "3b", 0, 0, 0.5], ["O", "6c", 0, 0, 0.2421], ["O", "18h", 0.166, 0.834, 0.0934]], "relaxed_in": "r²SCAN+rVV10", "starting_structure": "a calculated one from the Alexandria database"}, "ground_state": {"method": "r²SCAN+rVV10", "program": "dft", "energy_above_hull_meV_per_atom": 134, "magnetic_order": "ferromagnetic", "kind_of_order_is_decided_in_this_method": false}, "notes_on_the_results": {"notes": ["The zone's boundary is listed only where a wave doubles the cell. The softest mode there has 76% of its kinetic energy on Pt and 16% on O, and moves the atoms mostly perpendicular to c.", "The spectrum has no gap wider than 6 cm⁻¹.", "In the interpolation, a few waves near zero frequency give 35% of the atoms' mass-weighted mean square displacement when warm. So the displacements at 298 K are unsettled and may be far off, and those at 0 K and the sums at 50 to 200 K are less sure than the rest.", "It's calculated as a metal, without LO–TO splitting, so if the real crystal has a gap, the top of each band of modes may be too low.", "The forces are those of its calculated ferromagnetic order at 0 K.", "The displacements at 0 K are rough, since they rest on long waves that slide layers, chains or molecules past one another.", "The dispersion's lines are in the reciprocal axes of the conventional cell, and run from Γ up to the wave that doubles the primitive cell. A point with * is interpolated, which is least sure for the lowest branches, and can make a real mode imaginary. Here the interpolation may well make the lowest modes too soft.", "The remaining notes are on the crystal's structure and ground state.", "The crystal's relaxation began in space group C2/m with 12 atoms in the primitive cell, and ended within 0.03 Å of the higher symmetry of space group R-3m.", "The ground state's Fermi level lies about 0.2 eV below a gap of about 2.0 eV, with 1 hole between them for every 12 atoms."]}, "run_times": {"this_property": ["r²SCAN+rVV10 single point, 48 runs (spin-polarised): from 11 s (12 atoms, 8×8×8 k-mesh) to 5.0 min (24 atoms, 700 k-points) on 16 vCPUs (AMD EPYC), summing to 71 min.", "phonopy, phonon spectrum and thermal properties from given force constants (12 atoms): 3 s on 4 vCPUs (AMD EPYC).", "phonopy, phonon density of states from given force constants (12 atoms): 2 s on 4 vCPUs (AMD EPYC).", "phonopy, phonon dispersion from given force constants (12 atoms): 2 s on 4 vCPUs (AMD EPYC).", "Together these used 19 vCPU-hours."]}}